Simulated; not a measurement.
{"formula": "ScHfRh2", "space_group": "P4/mmm", "property": "Bader charges", "method": {"name": "r²SCAN, with Bader's analysis of the density", "program": "our DFT code", "known_error": "In our tests on over 100 crystals, our DFT code's and VASP's mean charges of an element differed by 0.01 e in the median, and by about 0.3 e at most, in perchlorates, where our DFT code's match a calculation with all the electrons."}, "notes": ["A Bader charge is not an oxidation state: in a salt it's usually smaller, and in an alloy it also counts how the atoms share the space.", "Our own script averages the atoms' charges, and gives any maximum of the density on a bond between two like atoms of a non-metal or metalloid to those atoms.", "Electrons between the atoms, as in an electride, count as an atom's unless the density has a maximum there.", "The values leave out spin–orbit coupling."], "structure": {"cell": {"a": 4.627, "c": 3.162}, "sites": [["Sc", "1a", 0, 0, 0], ["Hf", "1c", 0.5, 0.5, 0], ["Rh", "2e", 0, 0.5, 0.5]], "relaxed_in": "r²SCAN", "starting_structure": "a calculated one from the Alexandria database"}, "values": {"mean_charges_e": {"Sc": 1.59, "Hf": 1.6, "Rh": -1.6}, "mean_basin_volumes_Å3": {"Sc": 10.1, "Hf": 13.4, "Rh": 22.1}}, "ground_state": {"method": "r²SCAN", "program": "our DFT code", "energy_above_hull_meV_per_atom": 23, "magnetic_order": "none"}, "run_times": {"this_property": ["Our DFT code, r²SCAN single point with Bader charges (4 atoms, 3,000 k-points): 19 s on 4 vCPUs (AMD EPYC)."]}}